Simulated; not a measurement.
{"formula": "TiBe12", "space_group": "I4/mmm", "property": "the elastic constants, and the bulk, shear and Young's moduli", "method": {"name": "small strains, starting from the crystal as relaxed in BLYP", "program": "our DFT code", "run_in": "BLYP", "as_run": ["Our DFT code strained the relaxed crystal, in BLYP."], "in_general": "The cell is strained slightly along each independent direction, its atoms are relaxed, and the elastic constants are read from the stresses, in the ground state's own method and magnetic order. The moduli are Hill's means for a dense polycrystal at 0 K. They say how a perfect crystal gives at first, and nothing of when it yields or breaks. Our DFT code, VASP or ABINIT gives the forces and stresses, and our own scripts fit the constants to them. Outside our DFT code they also relax the atoms, and they correct VASP's stress for its cutoff."}, "notes": ["Our DFT code strained the relaxed crystal, in BLYP."], "values": {"bulk_modulus_in_GPa": 123, "shear_modulus_in_GPa": 124, "Young's_modulus_in_GPa": 278}, "structure": {"cell": {"a": 7.335, "c": 4.166}, "sites": [["Ti", "2a", 0, 0, 0], ["Be", "8f", 0.25, 0.25, 0.25], ["Be", "8i", 0.3505, 0, 0], ["Be", "8j", 0.2814, 0.5, 0]], "relaxed_in": "BLYP", "starting_structure": "a calculated one from the Materials Project"}, "notes_on_the_results": {"notes": ["Elastic constants in GPa (atoms relaxed under strains of about 2%, x along a and y in the plane of a and b): C₁₁ = 334, C₁₂ = 4.3, C₁₃ = 40.1, C₃₃ = 272, C₄₄ = 115, C₆₆ = 110.", "A polycrystal, by Hill's mean: bulk modulus 123 GPa, shear modulus 124 GPa, Young's modulus 278 GPa, Poisson's ratio 0.12."]}, "run_times": {"this_calculation": ["Our DFT code, BLYP relaxation in a fixed cell for the elastic constants, 4 runs (13 atoms, 16×16×16 k-mesh): from 16 s (3 steps) to 59 s (5 steps) on 16 vCPUs (AMD EPYC), summing to 2.3 min."]}}